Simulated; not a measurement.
{"reaction": "RuI → Ru + I", "what": "Loss of I from ruthenium monoiodide as a radical, in the gas", "about": "Each species is calculated as one uncharged molecule in vacuum, in its lowest form found, whatever its form in a real solid, liquid or vapour. Molecules are chosen to fill series, and some have never been made.", "series": ["Loss of I from MI as a radical, in the gas", "Loss of X from RuX as a radical, in the gas", "Loss of I from RuIₙ as a radical, in the gas"], "method": {"program": "The DFT code, in Gaussian basis sets, with all electrons and scalar relativity (X2C).", "structures": "Shapes, conformers and spins were searched with the learned potential OrbMol-v2. The lowest few of each spin were then relaxed in PBE0-D3(BJ), which also gave the harmonic vibrations. That used x2c-TZVPPall on C and H, and the energies' basis on other atoms.", "energies": "Single points on those structures, each with a search for lower electronic states, in x2c-TZVPPall (quadruple zeta from K on) with added diffuse functions, and with no counterpoise correction. Open shells are unrestricted, and so is a singlet where that lowers it. Each species has the spin that is lowest in ωB97M-V, which is the main method. ωB97M(2) is a double hybrid. Its second-order term can fail badly for a partly filled d shell, above all in the first row.", "CCSD(T)": "On restricted Hartree–Fock orbitals, in x2c-TZVPPall, plus MP2's change on going to x2c-QZVPPall with added diffuse functions. Hf to Hg instead have cc-pwCVTZ-PP and cc-pwCVQZ-PP, with core potentials. The valence is correlated, with any shells just under it, and the rest is frozen. It isn't extrapolated to a complete basis. Where CCSD(T)'s reference wasn't Hartree–Fock's lowest determinant, both runs of MP2 kept that reference, by maximum overlap. ", "thermal_terms": "An ideal gas at 1 bar, of rigid rotors with PBE0-D3(BJ)'s unscaled harmonic vibrations. The entropy of modes under about 100 cm⁻¹ is damped by Grimme's formula. Only one conformer counts, so entropies and free energies of floppy molecules are rough. All the methods share these terms, and the spin–orbit shift.", "charges_and_bond_orders": "Intrinsic charges and spin populations come from the DFT code's own form of intrinsic atomic orbitals, and bond orders are Wiberg–Mayer indices in similar orbitals.", "spin_orbit_coupling": "Only degenerate radicals' first-order lowering is counted, from their PBE0 orbitals, or for a free atom from the DFT code's built-in PBE atom."}, "check_against_measurements": "This reaction counts as unchecked, as the check had too few cases like it. On 30 measured transition metals' bond enthalpies (nearly all to F, Cl or methyl, and none of them to Zr or Hf), ωB97M-V is off by a mean of 18 kJ/mol (4.8%), and passes the marks that were set beforehand.", "check_of_the_search": "Of 139 random reactions that were searched again, with 2.5 times the effort and other random starts, 0 of 263 species and 2 of 32 saddles came out over 4 kJ/mol lower. The largest fall in a barrier was 41 kJ/mol (13%). The reaction enthalpies moved by a mean of 0.1 kJ/mol (0.04%). That leaves out 1 whose repeat hadn't ended.", "doubts": ["RuI has a degenerate ground state, whose spin–orbit lowering (about 19 kJ/mol to first order) is treated only roughly, and may be missed in part or wholly. Every method shares that error.", "Ru has a degenerate ground state, whose spin–orbit lowering (about 17 kJ/mol to first order) is treated only roughly, and may be missed in part or wholly. Every method shares that error.", "Some of these results are doubtful; see the notes after them."], "products_less_reactants": {"enthalpy_at_298_K_kJ_per_mol": {"ωB97M-V": 262.8, "PBE0-D3(BJ)": 251.9, "r²SCAN-D4": 255.4, "ωB97M(2)": 258.1, "CCSD(T)": 251.4}, "agreement": "The 5 values agree on its sign. They span 11 kJ/mol, or 4% of ωB97M-V's.", "its_parts_kJ_per_mol": {"ωB97M-V electronic energy": 291.9, "spin–orbit shift": -30.0, "PBE0-D3(BJ) zero-point energy": -1.3, "heating to 298 K": 2.3}, "PBE0-D3(BJ)_entropy_at_298_K_J_per_mol_K": 98, "ωB97M-V_Gibbs_energy_at_1_bar_kJ_per_mol": {"298 K": 234, "500 K": 214, "700 K": 194}, "D3(BJ)_dispersion's_part_of_PBE0's_value_kJ_per_mol": 4.9}, "the_broken_bond_in_PBE0-D3(BJ)": {"ligand": "I", "distances_Å": {"Ru–I": 2.565}, "bond_order": 0.93, "relaxed_force_constant_N_per_m": 153, "ligand's_intrinsic_charge_e": -0.42, "ligand's_Bader_charge_e": -0.42, "electronic_energy_to_part_the_unrelaxed_fragments_kJ_per_mol": 279, "their_relaxation_afterwards_kJ_per_mol": {"the rest": 0, "the ligand": 0}}, "ceilings_on_the_rate": {"method": "A rough ceiling, as no path was searched: the equilibrium constant, times the rate at which the two products would rejoin if every collision of hard spheres 5 Å across did so, and at most kT/h. A barrier to rejoining, a change of spin or the need to line up makes the real rate lower, perhaps by powers of ten. It's the forward rate alone, in the high-pressure limit, so a small molecule at a reactor's pressure can be far slower, and a surface far faster. The rates aren't checked against measurements, and an error of 10 kJ/mol changes one 8-fold at 300 °C. The methods share their entropies, whose error can be tenfold too, and isn't in the spread.", "200 °C": {"log10_of_the_rate_per_s": {"ωB97M-V": -14.2, "PBE0-D3(BJ)": -13.0, "r²SCAN-D4": -13.4, "ωB97M(2)": -13.6, "CCSD(T)": -12.9}, "spread_across_methods_in_powers_of_ten": 1.3, "in_ωB97M-V": {"set_by": "the products' parting", "ΔH_kJ_per_mol": 263, "log10_of_the_prefactor_of_exp(−ΔH/RT)_per_s": 14.9}}, "300 °C": {"log10_of_the_rate_per_s": {"ωB97M-V": -9.1, "PBE0-D3(BJ)": -8.1, "r²SCAN-D4": -8.5, "ωB97M(2)": -8.7, "CCSD(T)": -8.1}, "spread_across_methods_in_powers_of_ten": 1.0, "in_ωB97M-V": {"set_by": "the products' parting", "ΔH_kJ_per_mol": 264, "log10_of_the_prefactor_of_exp(−ΔH/RT)_per_s": 14.9}}, "400 °C": {"log10_of_the_rate_per_s": {"ωB97M-V": -5.6, "PBE0-D3(BJ)": -4.7, "r²SCAN-D4": -5.0, "ωB97M(2)": -5.2, "CCSD(T)": -4.7}, "spread_across_methods_in_powers_of_ten": 0.9, "in_ωB97M-V": {"set_by": "the products' parting", "ΔH_kJ_per_mol": 264, "log10_of_the_prefactor_of_exp(−ΔH/RT)_per_s": 14.9}}}, "species": [{"species": "RuI", "name": "ruthenium monoiodide", "formula": "IRu", "spin": "quartet", "⟨S²⟩_in_ωB97M-V": 3.76, "spins_tried": ["doublet", "quartet", "sextet"], "electronic_energies_of_other_low_spins_over_this_one_kJ_per_mol": {"broken-symmetry doublet (a mixture of spins, with ⟨S²⟩ = 1.75 in ωB97M-V)": {"ωB97M-V": 65.9, "PBE0-D3(BJ)": 65.6, "r²SCAN-D4": 60.8, "ωB97M(2)": 68.3}}, "starts_relaxed": {"by the learned potential": 30, "by DFT, until clearly higher": 3}, "in_PBE0-D3(BJ)": {"bonds_to_the_centre": [{"ligand": "I", "count": 1, "distances_Å": {"Ru–I": 2.565}, "bond_order": 0.93, "relaxed_force_constant_N_per_m": 153, "ligand's_intrinsic_charge_e": -0.42}], "centre's_charge_e": {"intrinsic": 0.42, "Bader": 0.42}, "centre's_intrinsic_spin_population": 2.97, "dipole_moment_D": 4.75, "highest_filled_level_eV": -5.99, "orbital_gap_eV": 3.11, "zero_point_energy_kJ_per_mol": 1.3, "entropy_at_298_K_J_per_mol_K": 269, "strongest_harmonic_infrared_bands_[cm⁻¹,km/mol]": [[214, 10]], "atoms_Å": "Ru 0.000 0.000 0.000; I 0.271 1.135 2.285"}}, {"species": "Ru", "name": "ruthenium atom", "formula": "Ru", "spin": "quintet", "⟨S²⟩_in_ωB97M-V": 6.004, "spins_tried": ["singlet", "triplet", "quintet"], "electronic_energies_of_other_low_spins_over_this_one_kJ_per_mol": {"broken-symmetry triplet (a mixture of spins, with ⟨S²⟩ = 3.00 in ωB97M-V)": {"ωB97M-V": 35.9, "PBE0-D3(BJ)": 72.1, "r²SCAN-D4": 78.3, "ωB97M(2)": 54.0}}, "in_PBE0-D3(BJ)": {"centre's_intrinsic_spin_population": 4.0, "dipole_moment_D": 0.0, "highest_filled_level_eV": -5.27, "orbital_gap_eV": 3.02, "zero_point_energy_kJ_per_mol": 0.0, "entropy_at_298_K_J_per_mol_K": 186, "atoms_Å": "Ru 0.000 0.000 0.000"}}, {"species": "I", "name": "iodine atom", "formula": "I", "smiles": "[I]", "spin": "doublet", "⟨S²⟩_in_ωB97M-V": 0.753}], "notes_on_the_results": {"doubts": ["The DFT code warned of RuI in CCSD(T) (reference not lowest), so that method's value is less sure."]}, "run_times": ["search over shapes, conformers and spins, with the learned potential OrbMol-v2 (2 atoms): 8 s on 4 vCPUs (AMD EPYC).", "PBE0-D3(BJ) relaxations and vibrations, in the DFT code, 3 runs (1 to 2 atoms): 6 to 488 s each on 4 vCPUs (AMD EPYC).", "single points in four functionals, with PBE0's charges and bond orders, in the DFT code, 5 runs (1 to 2 atoms): 7 to 233 s each on 4 vCPUs (AMD EPYC).", "PBE0 single points without and with spin–orbit coupling, in the DFT code, 3 runs (1 to 2 atoms): 4 to 42 s each on 4 vCPUs (AMD EPYC).", "CCSD(T) in a triple-zeta basis, and MP2 in a quadruple-zeta one, in the DFT code, 2 runs (2 atoms): 114 to 159 s each on 8 vCPUs (AMD EPYC).", "CCSD(T) in a triple-zeta basis, and MP2 in a quadruple-zeta one, in the DFT code, 2 runs (1 atoms): 5 to 19 s each on 4 vCPUs (AMD EPYC).", "PBE0-D3(BJ) single points of the two unrelaxed fragments, in the DFT code (1 atoms): 9 s on 4 vCPUs (AMD EPYC)."]}